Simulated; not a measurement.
{"formula": "MgV2Ir3Sb3", "space_group": "Cc", "property": "spin–orbit splittings at the band edges", "method": {"name": "r²SCAN with spin–orbit coupling", "program": "dft", "known_error": "In our tests on 11 semiconductors with no atom heavier than tellurium, r²SCAN's split-off energies were typically 5% under the measured ones (in Carrier and Wei, arXiv:cond-mat/0403409), while its gaps are usually too narrow, and its spin splittings have had only one test against measurement (Sakano et al., arXiv:1205.3005)."}, "notes": ["The bands, and so the gap, were made self-consistent with spin–orbit coupling, with no atom moved.", "Coordinates of k are in the reciprocal axes of the conventional cell."], "caution": "Some of these results are doubtful; see the notes after them.", "values": {"r²SCAN_gap_without_the_coupling_eV": 0.49, "r²SCAN_gap_with_the_coupling_eV": 0.4, "valence_top_at": "near k = (0.33, 1, 0.04)", "conduction_bottom_at": "zone-boundary point k = (0, 1, 0)", "valence_spin_splitting_meV": 57, "conduction_spin_splitting_meV": 0, "conduction_spin_splitting_coefficient_α_eV_Å": 0.05}, "structure": {"cell": {"a": 7.468, "b": 12.908, "c": 7.493, "beta": 109.67}, "sites": [["Mg", "4a", 0, 0.0855, 0], ["V", "4a", 0.0018, 0.2513, 0.5078], ["V", "4a", 0.0069, 0.4163, 0.0078], ["Ir", "4a", 0.3616, 0.4039, 0.1126], ["Ir", "4a", 0.3722, 0.2391, 0.6403], ["Ir", "4a", 0.3982, 0.0836, 0.1393], ["Sb", "4a", 0.2443, 0.0768, 0.7599], ["Sb", "4a", 0.2499, 0.2449, 0.2626], ["Sb", "4a", 0.2649, 0.4192, 0.7463]], "relaxed_in": "r²SCAN", "starting_structure": "a calculated one from the Open Quantum Materials Database"}, "ground_state": {"method": "r²SCAN", "program": "dft", "energy_above_hull_meV_per_atom": 0, "magnetic_order": "none"}, "notes_on_the_results": {"notes": ["r²SCAN's gap with the coupling, 0.40 eV, is well under HSE06's with spin–orbit coupling, 1.05, which can make the spin splittings many times too large.", "Without the coupling, neither edge is a threefold level that lies clear of the other bands, so no split-off energy is given.", "Spins at the valence edge: the band's two branches lie 57 meV apart, with their spins along [0 1 0]. The edge is a valley away from the k-points at which time reversal makes them meet, so it has no linear coefficient. Of such points the band comes nearest to the edge at the zone-boundary point k = (0.5, 0.5, 0), 45 meV lower, near which its branches part by 2αk, with α of 0.30 eV Å along [1 0 1], 0.18 roughly along [1 0 −1], and 0.07 at right angles to both.", "Spins at the conduction edge: the band's two branches lie within 1 meV of each other. Near the zone-boundary point k = (0, 1, 0) they part by 2αk, with a linear coefficient α of 0.05 eV Å roughly along [1 0 0], under 0.05 along [0 1 0], and next to nothing at right angles to both. The spins circle round the point at right angles to k, in Rashba's pattern. Their component along any one axis makes up at most 70% of their squared length, with each direction of k weighted by its splitting squared. Rashba's pattern makes up 91% of the spins' squared length, with the same weights.", "The remaining notes are on the crystal's structure and ground state.", "The ground state's band edges weren't searched for again with spin–orbit coupling, so its gap with that may be too wide.", "In r²SCAN, a gap as narrow as this crystal's is often half the real one, or less."]}, "run_times": {"this_property": ["r²SCAN+SOC single point with band energies (18 atoms, 60 k-points, with a search for the band edges over many further k-points): 2.2 min on 16 vCPUs (AMD EPYC)."]}}